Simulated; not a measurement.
{"formula": "C8H16F4O2Te", "space_group": "P-1", "property": "band gap", "method": {"name": "HSE06, without phonons or spin–orbit coupling, but for the values that name the coupling", "program": "dft", "known_error": "In our tests on crystals of molecules or rare-gas atoms, HSE06's gap was 2 to 4.6 eV narrower than our G₀W₀'s and 3.8 narrower than one measured band gap, though 0.3 above one edge of absorption."}, "notes": ["The change that spin–orbit coupling makes to the gap is from HSE06 made self-consistent with it.", "Coordinates of k are in the reciprocal axes of the conventional cell."], "structure": {"cell": {"a": 6.655, "b": 8.971, "c": 10.247, "alpha": 109.12, "beta": 99.54, "gamma": 103.15}, "sites": [["C", "2i", 0.0547, 0.2003, 0.4204], ["C", "2i", 0.0599, 0.3863, 0.6535], ["C", "2i", 0.0926, 0.7533, 0.4808], ["C", "2i", 0.2167, 0.8875, 0.1677], ["C", "2i", 0.237, 0.8124, 0.0161], ["C", "2i", 0.2798, 0.3063, 0.5136], ["C", "2i", 0.4155, 0.8774, 0.2595], ["C", "2i", 0.4176, 0.0892, 0.8199], ["H", "2i", 0.0191, 0.3918, 0.7532], ["H", "2i", 0.0191, 0.227, 0.3241], ["H", "2i", 0.0392, 0.0687, 0.3868], ["H", "2i", 0.0772, 0.507, 0.6444], ["H", "2i", 0.0673, 0.8197, 0.1796], ["H", "2i", 0.1651, 0.8583, 0.4547], ["H", "2i", 0.1547, 0.6793, 0.9662], ["H", "2i", 0.1835, 0.8742, 0.9478], ["H", "2i", 0.221, 1.0161, 0.193], ["H", "2i", 0.2207, 0.7149, 0.5283], ["H", "2i", 0.2916, 0.1465, 0.8068], ["H", "2i", 0.332, 0.4189, 0.4924], ["H", "2i", 0.4014, 0.2431, 0.5042], ["H", "2i", 0.3487, 0.9568, 0.7926], ["H", "2i", 0.3903, 0.7545, 0.2635], ["H", "2i", 0.4632, 0.9692, 0.3688], ["O", "2i", 0.2614, 0.3516, 0.6588], ["O", "2i", 0.4654, 0.8373, 0.0298], ["Te", "2i", 0.4459, 0.3809, 0.14], ["F", "2i", 0.2009, 0.1948, 0.0683], ["F", "2i", 0.2734, 0.4437, 0.9987], ["F", "2i", 0.2935, 0.4824, 0.2664], ["F", "2i", 0.476, 0.7161, 0.7199]], "relaxed_in": "r²SCAN+rVV10", "starting_structure": "a measured one from the Crystallography Open Database"}, "values": {"band_gap_eV": 5.82, "gap_type": "indirect", "valence_top_at": "Γ", "conduction_bottom_at": "zone-boundary point k = (0.5, 0, −0.5)", "least_direct_gap_eV": 5.9, "least_direct_gap_at": "zone-boundary point k = (0.5, 0, −0.5)", "band_gap_with_spin_orbit_eV": 5.69, "least_direct_gap_with_spin_orbit_eV": 5.77}, "ground_state": {"method": "r²SCAN+rVV10", "program": "dft", "energy_above_hull_meV_per_atom": 155, "band_gap_eV": 4.75, "band_gap_with_spin_orbit_eV": 4.63, "magnetic_order": "none"}, "notes_on_the_results": {"notes": ["The remaining notes are on the crystal's structure and ground state.", "Its volume ends 9% smaller than in the measured structure from which it began. The calculation leaves out thermal and zero-point expansion."]}, "run_times": {"this_property": ["HSE06 single point with band energies, 2 runs (62 atoms, 12 k-points): 14 s (bands at 1 k-point) and 54 s (bands at 7 k-points) on 16 vCPUs.", "HSE06+SOC single point with band energies (62 atoms, 12 k-points, bands at 1 k-point): 2.3 min on 32 vCPUs (Intel Xeon).", "Together these used 93 vCPU-minutes."]}}